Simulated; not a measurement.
{"formula": "CsTlAl2Cl8", "space_group": "R-3", "property": "orbital make-up of the electronic states", "method": {"name": "r²SCAN+rVV10, with Löwdin's projections of the states", "program": "our DFT code", "known_error": "In our tests on 61 crystals, our DFT code and VASP agreed within 0.05 eV on a centre and 1 point on a share nine times in ten, but another choice of orbitals often changes a share by 10 to 60% of itself, and typically moves a centre by 0.1 eV, or by 0.3 for an early metal's d and 0.7 for a metal's p."}, "notes": ["Our DFT code projects the states on free atoms' orbitals, made orthogonal by Löwdin's method, and our own script averages over energy, so counts and shares are approximate.", "A shell's centre is the mean energy of the middle 80% of its filled states, over all its element's atoms, and its marks are the means around their 10% and 90% points. Its count includes its share of the bonds, so a formally empty shell has one too.", "Energies are from the valence-band top, and states are counted down to −17 eV. A shell may have gaps between its marks, so its centre is a mean and needn't be a level. Weight in a distant band can pull a mark far out, and the centre too.", "The shares of the highest filled and the lowest empty state are means over any states that are degenerate with them. Those within 0.3 eV can differ, since a flatter band nearby can outweigh that state.", "The rest of the states lies in shells that aren't named, such as most elements' outer s, or in no orbital, as between the atoms. Most metals' empty p shells aren't projected on, so their neighbours' counts and shares take in part of that weight.", "The empty d shell of Cs isn't projected on, so the other atoms' shares take in part of that weight.", "These states are calculated without spin–orbit coupling, which would split Cs 5p and Tl 6p.", "The remaining notes are on the crystal's structure and ground state.", "Without spin–orbit coupling, the gap in r²SCAN+rVV10 of a halide of Tl or Pb is typically about 10% too narrow.", "With spin–orbit coupling a gap in r²SCAN+rVV10 is usually too narrow, so it needn't be nearer the real one than the gap without."], "structure": {"cell": {"a": 6.704, "c": 27.842}, "sites": [["Cs", "3a", 0, 0, 0], ["Tl", "3b", 0, 0, 0.5], ["Al", "6c", 0, 0, 0.2561], ["Cl", "6c", 0, 0, 0.3331], ["Cl", "18f", 0.0046, 0.4031, 0.4365]], "relaxed_in": "r²SCAN+rVV10", "starting_structure": "a calculated one from the Alexandria database"}, "values": {"filled_shells": {"Cs 5p": {"electrons_per_atom": 6.0, "centre_eV": -5.91, "lower_mark_eV": -5.9, "upper_mark_eV": -5.6}, "Tl 6s": {"electrons_per_atom": 2.0, "centre_eV": -2.4, "lower_mark_eV": -4.0, "upper_mark_eV": -0.1}, "Tl 6p": {"electrons_per_atom": 0.6, "centre_eV": null, "lower_mark_eV": null, "upper_mark_eV": -1.1}, "Al 3p": {"electrons_per_atom": 1.5, "centre_eV": null, "lower_mark_eV": null, "upper_mark_eV": -2.1}, "Cl 3p": {"electrons_per_atom": 5.5, "centre_eV": -1.59, "lower_mark_eV": -3.4, "upper_mark_eV": -0.6}}, "shares_within_0.3_eV_of_the_valence_band_top_percent": {"Cl 3p": 69, "Tl 6s": 28, "Al 3p": 1, "the rest": 2}, "shares_within_0.3_eV_of_the_conduction_band_bottom_percent": {"Tl 6p": 70, "Cl 3p": 6, "Al 3p": 1, "the rest": 23}, "shares_of_the_highest_filled_state_percent": {"Cl 3p": 70, "Tl 6s": 27, "the rest": 2}, "shares_of_the_lowest_empty_state_percent": {"Tl 6p": 67, "Cl 3p": 5, "the rest": 28}}, "ground_state": {"method": "r²SCAN+rVV10", "program": "our DFT code", "energy_above_hull_meV_per_atom": 10, "magnetic_order": "none"}, "notes_on_the_results": {"notes": ["Part of Tl 6p lies far down, among the s bands, which pull its lower mark down to −14.2 eV, and can pull its centre too, which comes out at −4.14 eV, so neither is given as a value.", "Part of Al 3p lies far down, among the s bands, which pull its lower mark down to −14.0 eV, and can pull its centre too, which comes out at −7.30 eV, so neither is given as a value.", "The highest energy at which Cs 5p holds most of the states is −5.84 eV, and the next band begins 1.10 eV above that."]}, "run_times": {"this_property": ["Our DFT code, r²SCAN+rVV10 single point with density of states (12 atoms, 5×5×5 k-mesh, 10×10×10 k-mesh for the density of states): 40 s on 16 vCPUs (Intel Xeon)."]}}